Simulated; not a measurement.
{"formula": "Cs3Ce3MnS8", "space_group": "R-3m", "property": "plasma frequency and Fermi velocity", "method": {"name": "r²SCAN+rVV10", "program": "The DFT code and BoltzTraP2 26.3.1", "known_error": "In our tests on 28 metals, its plasma frequencies missed the measured ones by 13% in the median and were mostly too high, most of all in the magnets Fe and FeSn, at 1.7 and 2.6 times the measured."}, "notes": ["BoltzTraP2 interpolated the bands from 165 irreducible k-points. The sums over the Fermi surface are at 300 K, without spin–orbit coupling. The plasma frequency is Drude's, unscreened. All electrons are taken to have one mean free path λ, which isn't calculated. Correlations that make electrons heavier are left out.", "These are the figures of the magnetic order that is given, and can change much with that order.", "Where Ce's 4f states lie at the Fermi level, their correlation can make the real velocity and plasma frequency far lower.", "The remaining notes are on the crystal's structure and ground state.", "r²SCAN leaves the 4f electron of trivalent Ce at the Fermi level, which can make an insulator a metal. A partly filled 4f shell has several states in r²SCAN, and a calculation can end in one that is up to 0.1 eV per atom above the lowest.", "Without a U, r²SCAN+rVV10 can turn an insulating sulfide or selenide with moments into a metal, as r²SCAN did GaV₄S₈ in our tests, though most such metals had no gap in HSE06 either.", "r²SCAN+rVV10 can give a metal moments that are too large, or that the real one lacks, and can choose the wrong order."], "caution": "Some of these results are doubtful; see the notes after them.", "values": {"plasma_frequency_eV": 0.14, "rms_fermi_velocity_1e5_m_per_s": 0.14, "resistivity_times_mean_free_path_1e-16_ohm_m2": 375, "lowest_plasma_frequency_eV": 0.02, "highest_plasma_frequency_eV": 0.18, "resistivity_times_mean_free_path_along_best_axis_1e-16_ohm_m2": 254, "resistivity_times_mean_free_path_along_worst_axis_1e-16_ohm_m2": null, "spin_polarisation_of_current_percent": 100}, "structure": {"cell": {"a": 8.105, "c": 24.298}, "sites": [["Cs", "9d", 0.5, 0, 0.5], ["Ce", "9e", 0.5, 0, 0], ["Mn", "3a", 0, 0, 0], ["S", "6c", 0, 0, 0.2712], ["S", "18h", 0.1627, 0.8373, 0.0582]], "relaxed_in": "r²SCAN+rVV10", "starting_structure": "a calculated one from the Alexandria database"}, "ground_state": {"method": "r²SCAN+rVV10", "program": "dft", "energy_above_hull_meV_per_atom": 72, "magnetic_order": "ferromagnetic"}, "notes_on_the_results": {"notes": ["The plasma frequency is 0.18 eV in the ab plane and 0.02 along c, with a root mean square of 0.14.", "The resistivity times λ is 254 × 10⁻¹⁶ Ω m² in the ab plane and 8100 along c, with a harmonic mean of 375. A product of over 999 isn't given as a value, since it is only rough, and the k-mesh's noise can make it far too low.", "The mean plasma frequency is 0.14 eV for the majority spin and 0.00 eV for the minority spin, which add in squares. In these sums the two spins have 1.23 and 0.00 states per eV and atom. With one relaxation time, the current's spin polarisation is 100%, in favour of the majority spin.", "A plasma frequency under 0.2 eV may be mostly the k-mesh's noise.", "The remaining notes are on the crystal's structure and ground state.", "The ground state's Fermi level lies less than 0.1 eV below a gap of about 0.4 eV, with 2 holes between them for every 15 atoms."]}, "run_times": {"this_property": ["r²SCAN+rVV10 single point with band energies, 5 runs (15 atoms, 200 k-points, spin-polarised): from 1.9 min (bands at 28 k-points) to 4.0 min (bands at 320 k-points) on 16 vCPUs (Intel Xeon), summing to 15 min.", "BoltzTraP2, band interpolation and Boltzmann transport, 3 runs (15 atoms, 8 bands): from 2 s (28 irreducible k-points) to 4 s (165 irreducible k-points) on 4 vCPUs (AMD EPYC), summing to 8 s.", "Together these used 4.0 vCPU-hours."]}}